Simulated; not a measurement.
{"formula": "K3PuO4(OH)2·2H2O", "space_group": "P2_1/c", "property": "magnetic ground state among collinear orders", "method": {"name": "r²SCAN+U (U = 1 eV on Pu)", "program": "dft", "known_error": "Our tests don't give its error for the magnetic order of a compound of Np or Pu, and it can choose the wrong order, or give one to a crystal that really has none."}, "notes": ["The moments are spins alone, and a site's is that within a sphere whose radius is about 0.4 of its atom's shortest bond.", "A label such as O1 counts that element's sites, in the structure's order.", "The values with spin–orbit coupling rest on a further run, with no atom moved and the spins started along c. All the others leave it out. A small change in an actinide's spin doesn't show that the coupling matters little.", "The moments on plutonium are the spins alone, without the orbital moment, which opposes the spin and is usually as large or larger. The real moments on plutonium, and their order, may be quite different, or they may vanish.", "With spin–orbit coupling a gap in r²SCAN+U is usually too narrow, so it needn't be nearer the real one than the gap without."], "caution": "Some of these results are doubtful; see the notes after them.", "structure": {"cell": {"a": 7.477, "b": 8.281, "c": 7.863, "beta": 117.04}, "sites": [["K", "2a", 0, 0, 0], ["K", "4e", 0.416, 0.1919, 0.9549], ["Pu", "2c", 0, 0, 0.5], ["O", "4e", 0.134, 0.1941, 0.5703], ["O", "4e", 0.1979, 0.5885, 0.3001], ["O", "4e", 0.2002, 0.5768, 0.9212], ["O", "4e", 0.4374, 0.5026, 0.7636], ["H", "4e", 0.1715, 0.6999, 0.3214], ["H", "4e", 0.353, 0.5287, 0.8271], ["H", "4e", 0.4288, 0.5245, 0.1344]], "relaxed_in": "r²SCAN+U (U = 1 eV on Pu)", "starting_structure": "a calculated one from the Materials Project"}, "values": {"magnetic_order": "ferromagnetic", "kind_of_order_is_decided_in_this_method": false, "net_moment_μB_per_formula_unit": 1.0, "magnetisation_T": 0.054, "site_moments_μB": {"Pu": 1.05, "O1": -0.05, "O3": -0.07}, "with_spin_orbit": {"sizes_of_spin_moments_μB": {"Pu": 0.96}, "net_spin_moment_μB_per_formula_unit": 0.95}, "without_it_on_the_same_k_points": {"sizes_of_spin_moments_μB": {"Pu": 1.05}, "net_spin_moment_μB_per_formula_unit": 1.0}}, "ground_state": {"method": "r²SCAN+U", "program": "dft", "energy_above_hull_meV_per_atom": 18}, "notes_on_the_results": {"notes": ["The lowest orders that were compared lie within 1 meV per magnetic atom of each other, so in this method the crystal would order only below about 10 K, if at all, unless other pairs of spins couple more strongly.", "The crystal lies 18 meV per atom above another structure of this formula, one from the Materials Project in space group P2_1/c too but with its atoms arranged differently.", "The magnetic order is undecided, since the lowest states are too close to rank with confidence. One of them has opposed spins and no net moment, and the values are for another.", "This is the lowest state found from seven collinear starts. The gap depends on the order: in r²SCAN+U and on the same k-points, another state, with opposed spins and no net moment, has a gap that is 0.08 eV wider.", "The electrons with a U may settle in several states, and this is the lowest that a search found in this cell."]}}